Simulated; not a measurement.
{"material": "amorphous SiO₂/largely crystalline HfO₂ with an oxide layer of 50% La and 50% Na, at 10.9×10¹⁴ cations/cm²", "family": "thinner and thicker dipole layers between amorphous silica and largely crystalline hafnia", "design": {"dopant": "Na", "codopant": "La", "share": 50, "cations": 12}, "added_cations_1e14_per_cm2": {"La": 5.44, "Na": 5.44}, "method": "Learned potentials made this structure. NEP89 quenched the two films, and PET-MAD relaxed them, and then, with every mass set to 25 u, melted the middle of the stack at 5000 K, held it at 3200 K for 4.5 ps, cooled it to 1400 K in 9 ps and then to 100 K, and relaxed it. r²SCAN at 500 eV (PAW, Γ point, dipole correction) then relaxed it for up to 12 steps, towards 0.12 eV/Å. Atoms tagged 0 stayed where the potentials put them, and those tagged 2 moved as one body. The undoped stacks' and crystalline oxides' values were calculated beforehand in the DFT code, with the same PAW files. A threshold shift is the vacuum step of a blank, which is the same stack with a layer of HfO₂, less this stack's. The blank's layer has as many cations as this one. What HSE06 adds to the blank is taken from a blank with eight. No cell was tested for whether bonds still join the silica to the hafnia.", "check_against_measurements": "At this dose the method failed its check. With La, Al and Y, mean shifts from the blank were 0.37 V off, where predicting no shift gives 0.29, though the three came out in the measured order. From the stack with no layer, which wasn't the check's zero, they were 0.20 V off. The measured values were interpolated or scaled from other doses, and the other elements and quantities are unchecked at this one. Measured with La alone, in other stacks: −55 mV for each 10¹⁴/cm² (Suarez-Segovia et al., IEEE Electron Device Letters), and −0.35 V from a cap of unknown dose (Sato et al., VLSI Symposium 2008). No measured shift was compared for Na.", "limits": "There is no silicon channel, gate metal or fixed charge, and the layer was put at the interface by hand. The potentials have no explicit long-range electrostatics. PET-MAD's energies favour large dipoles more than r²SCAN's do, so it probably exaggerates differences between layers. The slab's free faces can set its gap. The melt's height is fixed by an assumed volume for each oxide, which the added thickness mostly repeats.", "note": "This is one small glass. Its step scatters from glass to glass by 0.6 to 1.2 V, depending on the layer, so only the mean of many is a prediction. A state's shares are as the DFT code divides it among the atoms, and another division would give other shares.", "zero_of_the_shifts": "The blank only adds HfO₂ to HfO₂, which should shift nothing, yet its vacuum step lies 0.41 ± 0.05 V from that of the stack with no layer, for an unknown cause. So the zero of these shifts is unsure by about that much, and those from the blank were mostly more negative than the measured ones.", "threshold_shift_of_all_cells_V": {"mean": -1.613, "standard_error": 0.081, "cells": 126, "mean_from_the_stack_with_no_layer": -1.198}, "r2SCAN": {"vacuum_step_hafnia_less_silica_eV": -1.316, "slab_gap_eV": 3.818, "highest_filled_state_shares": {"O": 0.94, "Si": 0.02, "Hf": 0.0, "La": 0.04, "Na": 0.0}, "lowest_empty_state_shares": {"O": 0.39, "Si": 0.0, "Hf": 0.59, "La": 0.02, "Na": 0.0}, "threshold_shift_V": -0.371, "largest_force_left_eV_per_angstrom": 0.064, "dopants": {"La": {"effective_coordination_number": 5.24, "oxygen_bond_angstrom": 2.452, "share_of_its_oxygens_on_Si": 0.38, "share_of_its_oxygens_on_Hf": 0.66}, "Na": {"effective_coordination_number": 4.15, "oxygen_bond_angstrom": 2.362, "share_of_its_oxygens_on_Si": 0.74, "share_of_its_oxygens_on_Hf": 0.35}}, "Si_O_Si_bridges": 42, "oxygens_on_one_Si": 13, "O_O_bonds": 0}, "structure_from_the_learned_potentials": {"cell_angstrom": [10.5, 10.5, 30.0], "elements": "O O O O O Si O Si O O O O Si O Si O Si O Si O O O O Si O Si Si Si O Si O O O Si O Si Si O Si Si O O Si O O Si O Si O O O O O O O Si Si O O O O Si O O O O O O Si O O Si O Hf O O O O Hf Hf O O Hf O O Hf O O Hf O Hf O O O O O Hf O Hf O O O O O O O Hf O O O Hf Hf Hf O O Hf O Hf Hf O O O Hf Hf Hf O O O O O O Hf Hf Hf O O Hf O O O O O O Hf La O O O La O Na O O O O Na O O La Na La Na O La Na Na La O", "tags": "000101110101011001100000000101101110000000101101110011000101111110111101122221211211221121212222121122221221211221121212221111222112111211111212111111111111111111111111", "positions_angstrom": [[1.98, 3.914, 7.924], [7.871, 2.614, 8.042], [5.545, 5.747, 6.546], [4.393, 6.812, 9.252], [4.013, 0.08, 5.966], [1.277, 1.333, 11.905], [4.076, 4.533, 10.702], [1.224, 5.672, 15.951], [9.98, 6.447, 5.164], [8.116, 2.88, 12.982], [4.756, 4.007, 8.313], [4.89, 0.835, 14.231], [0.583, 4.335, 8.653], [5.808, 8.703, 10.59], [1.315, 9.234, 10.466], [0.914, 9.46, 8.903], [7.845, 2.907, 6.427], [4.957, 0.576, 16.872], [2.935, 0.714, 9.778], [8.814, 4.104, 5.905], [8.344, 1.584, 5.591], [6.611, 7.559, 8.223], [1.002, 4.284, 5.51], [5.262, 9.753, 6.582], [1.362, 9.98, 6.389], [8.335, 0.04, 6.114], [10.143, 5.045, 6.004], [8.701, 1.608, 12.202], [5.351, 8.254, 5.958], [3.683, 1.851, 13.837], [10.337, 1.798, 12.475], [2.798, 0.661, 8.217], [7.439, 6.012, 12.157], [5.887, 0.73, 15.544], [2.039, 3.039, 11.728], [9.176, 7.733, 5.802], [5.084, 4.227, 6.744], [10.095, 8.07, 7.099], [2.203, 3.553, 6.336], [0.196, 9.522, 7.455], [6.27, 3.27, 6.176], [4.989, 9.603, 8.169], [3.606, 3.09, 11.335], [9.394, 0.018, 7.369], [8.464, 1.659, 10.5], [4.912, 5.216, 9.465], [2.123, 1.965, 6.031], [0.107, 6.334, 10.908], [8.074, 0.168, 12.609], [6.469, 5.456, 9.781], [6.756, 10.362, 6.453], [8.835, 9.25, 5.185], [9.104, 6.654, 10.281], [6.834, 9.946, 15.332], [10.26, 2.956, 8.826], [2.582, 0.539, 6.618], [6.294, 7.138, 6.675], [2.963, 9.654, 10.384], [7.734, 7.048, 5.995], [0.424, 4.516, 15.147], [8.511, 4.18, 10.284], [7.84, 5.628, 10.652], [0.77, 10.017, 14.977], [0.463, 7.089, 16.141], [1.509, 1.261, 10.265], [10.331, 5.324, 7.607], [4.054, 1.763, 10.385], [0.846, 5.204, 9.977], [8.75, 2.841, 9.414], [4.364, 2.91, 12.766], [3.7, 4.014, 5.927], [5.426, 8.223, 9.128], [5.673, 7.28, 16.454], [1.734, 7.263, 23.308], [5.232, 0.58, 24.836], [10.484, 0.894, 23.01], [5.23, 3.387, 24.774], [5.325, 7.559, 21.174], [8.735, 2.013, 23.303], [9.706, 0.382, 18.517], [3.286, 2.484, 18.918], [1.732, 0.581, 24.831], [3.655, 3.502, 20.662], [1.486, 0.324, 17.633], [5.235, 8.64, 24.782], [5.235, 7.264, 23.313], [8.112, 7.214, 14.604], [8.748, 9.767, 20.1], [3.485, 9.929, 24.408], [1.588, 7.416, 21.186], [10.485, 9.931, 24.406], [6.946, 7.603, 19.0], [3.483, 0.895, 23.016], [8.734, 5.828, 24.833], [5.229, 5.827, 24.836], [6.988, 8.672, 22.831], [2.208, 0.858, 19.503], [10.483, 6.147, 23.014], [1.078, 9.094, 16.527], [0.653, 10.154, 20.015], [1.732, 5.827, 24.829], [3.483, 6.148, 23.013], [1.73, 3.388, 24.769], [6.983, 6.148, 23.021], [3.026, 7.01, 19.023], [3.477, 3.417, 22.819], [10.481, 4.676, 24.398], [3.456, 9.769, 19.714], [10.483, 8.668, 22.828], [6.92, 3.386, 18.979], [0.064, 3.286, 20.652], [3.48, 4.677, 24.4], [5.232, 2.013, 23.307], [8.739, 2.218, 21.106], [8.22, 4.766, 16.529], [6.985, 9.93, 24.412], [5.219, 2.194, 21.153], [1.732, 2.012, 23.3], [7.071, 8.732, 20.642], [1.737, 8.638, 24.777], [8.732, 3.389, 24.772], [10.478, 3.418, 22.815], [4.124, 7.24, 15.296], [1.258, 5.943, 19.222], [10.29, 8.487, 20.669], [9.546, 1.858, 16.666], [6.982, 3.422, 22.821], [6.984, 0.898, 23.022], [8.735, 8.64, 24.785], [1.84, 4.532, 20.542], [1.849, 2.032, 21.186], [6.982, 4.678, 24.405], [6.969, 1.695, 20.201], [3.44, 8.034, 20.633], [9.622, 9.398, 17.216], [8.738, 0.581, 24.833], [7.903, 2.91, 17.157], [8.62, 7.361, 21.233], [9.876, 4.867, 19.767], [1.477, 4.983, 17.444], [0.343, 2.131, 19.019], [3.492, 8.671, 22.826], [2.674, 5.846, 15.201], [8.735, 7.267, 23.313], [8.771, 4.934, 13.847], [6.61, 2.202, 15.844], [1.143, 7.646, 10.812], [0.002, 7.462, 18.999], [5.094, 9.125, 17.866], [3.052, 2.567, 15.127], [3.82, 7.619, 11.396], [4.587, 7.905, 13.539], [0.009, 5.82, 12.415], [4.886, 4.934, 20.339], [0.812, 10.052, 11.767], [4.55, 2.846, 17.064], [6.129, 10.332, 20.001], [3.133, 8.619, 16.258], [7.019, 5.385, 20.3], [2.221, 9.354, 13.493], [1.203, 2.561, 16.561], [9.079, 0.19, 14.939], [7.868, 1.16, 18.447], [8.294, 7.184, 16.807], [6.419, 0.46, 10.47], [1.734, 4.601, 13.281], [6.951, 8.509, 13.167], [2.526, 0.987, 13.005]]}, "structure_after_r2SCAN": {"cell_angstrom": [10.5, 10.5, 30.0], "elements": "O O O O O Si O Si O O O O Si O Si O Si O Si O O O O Si O Si Si Si O Si O O O Si O Si Si O Si Si O O Si O O Si O Si O O O O O O O Si Si O O O O Si O O O O O O Si O O Si O Hf O O O O Hf Hf O O Hf O O Hf O O Hf O Hf O O O O O Hf O Hf O O O O O O O Hf O O O Hf Hf Hf O O Hf O Hf Hf O O O Hf Hf Hf O O O O O O Hf Hf Hf O O Hf O O O O O O Hf La O O O La O Na O O O O Na O O La Na La Na O La Na Na La O", "tags": "000101110101011001100000000101101110000000101101110011000101111110111101122221211211221121212222121122221221211221121212221111222112111211111212111111111111111111111111", "positions_angstrom": [[1.98, 3.914, 7.924], [7.871, 2.614, 8.042], [5.545, 5.747, 6.546], [4.377, 6.79, 9.21], [4.013, 0.08, 5.966], [1.122, 1.328, 11.834], [4.077, 4.526, 10.706], [0.939, 5.284, 15.788], [9.98, 6.447, 5.164], [7.866, 2.742, 12.874], [4.756, 4.007, 8.313], [4.627, 0.634, 14.049], [0.583, 4.335, 8.653], [5.738, 8.656, 10.59], [1.241, 9.236, 10.474], [0.914, 9.46, 8.903], [7.845, 2.907, 6.427], [4.671, 0.243, 16.674], [2.865, 0.712, 9.785], [8.814, 4.104, 5.905], [8.344, 1.584, 5.591], [6.611, 7.559, 8.223], [1.002, 4.284, 5.51], [5.262, 9.753, 6.582], [1.362, 9.98, 6.389], [8.335, 0.04, 6.114], [10.143, 5.045, 6.004], [8.564, 1.515, 12.121], [5.351, 8.254, 5.958], [3.512, 1.799, 13.806], [10.187, 1.828, 12.389], [2.798, 0.661, 8.217], [7.327, 5.976, 12.023], [5.611, 0.46, 15.365], [1.941, 3.054, 11.608], [9.176, 7.733, 5.802], [5.084, 4.227, 6.744], [10.095, 8.07, 7.099], [2.203, 3.553, 6.336], [0.196, 9.522, 7.455], [6.27, 3.27, 6.176], [4.989, 9.603, 8.169], [3.524, 3.095, 11.32], [9.394, 0.018, 7.369], [8.408, 1.599, 10.423], [4.897, 5.199, 9.449], [2.123, 1.965, 6.031], [0.025, 6.336, 10.866], [7.97, 0.055, 12.481], [6.473, 5.412, 9.65], [6.756, 10.362, 6.453], [8.835, 9.25, 5.185], [9.051, 6.642, 10.17], [6.574, 9.707, 15.097], [10.26, 2.956, 8.826], [2.582, 0.539, 6.618], [6.294, 7.138, 6.675], [2.888, 9.665, 10.429], [7.734, 7.048, 5.995], [0.168, 4.139, 14.938], [8.504, 4.146, 10.291], [7.812, 5.602, 10.548], [0.497, 9.719, 14.734], [0.165, 6.693, 15.973], [1.418, 1.249, 10.208], [10.331, 5.324, 7.607], [3.983, 1.753, 10.404], [0.835, 5.224, 9.967], [8.746, 2.815, 9.404], [4.196, 2.911, 12.799], [3.7, 4.014, 5.927], [5.402, 8.204, 9.111], [5.318, 6.995, 16.268], [1.228, 6.811, 23.085], [4.725, 0.128, 24.612], [9.977, 0.442, 22.786], [4.724, 2.935, 24.55], [4.847, 7.118, 20.953], [8.228, 1.561, 23.08], [9.287, -0.028, 18.272], [2.8, 2.035, 18.706], [1.225, 0.129, 24.607], [3.139, 3.054, 20.447], [1.122, -0.11, 17.433], [4.729, 8.188, 24.558], [4.729, 6.812, 23.089], [7.838, 6.969, 14.517], [8.281, 9.293, 19.807], [2.978, 9.477, 24.184], [1.086, 6.948, 20.954], [9.979, 9.479, 24.182], [6.443, 7.206, 18.812], [2.977, 0.443, 22.792], [8.228, 5.376, 24.61], [4.723, 5.375, 24.612], [6.482, 8.22, 22.607], [1.751, 0.394, 19.321], [9.977, 5.695, 22.79], [0.736, 8.727, 16.249], [0.189, 9.692, 19.789], [1.226, 5.375, 24.605], [2.977, 5.696, 22.79], [1.224, 2.936, 24.545], [6.477, 5.696, 22.797], [2.508, 6.58, 18.783], [2.971, 2.965, 22.595], [9.975, 4.224, 24.174], [3.001, 9.306, 19.541], [9.977, 8.216, 22.604], [6.428, 3.013, 18.734], [-0.425, 2.832, 20.43], [2.973, 4.225, 24.176], [4.726, 1.561, 23.083], [8.244, 1.766, 20.89], [7.924, 4.454, 16.374], [6.479, 9.478, 24.188], [4.723, 1.776, 20.927], [1.226, 1.56, 23.076], [6.595, 8.34, 20.435], [1.231, 8.187, 24.554], [8.226, 2.937, 24.548], [9.972, 2.966, 22.591], [3.825, 6.91, 15.06], [0.76, 5.503, 19.017], [9.796, 8.039, 20.432], [9.21, 1.501, 16.486], [6.475, 2.97, 22.597], [6.478, 0.446, 22.798], [8.229, 8.188, 24.562], [1.321, 4.084, 20.337], [1.365, 1.576, 20.985], [6.476, 4.226, 24.181], [6.491, 1.324, 19.947], [2.951, 7.552, 20.402], [9.275, 9.015, 16.942], [8.232, 0.129, 24.609], [7.601, 2.602, 16.982], [8.115, 6.935, 21.018], [9.368, 4.368, 19.497], [1.11, 4.548, 17.267], [-0.077, 1.672, 18.83], [2.986, 8.219, 22.602], [2.39, 5.507, 15.062], [8.229, 6.815, 23.09], [8.567, 4.777, 13.725], [6.306, 1.927, 15.684], [1.062, 7.65, 10.819], [-0.555, 6.975, 18.786], [4.64, 8.792, 17.665], [2.94, 2.401, 15.171], [3.607, 7.466, 11.268], [4.345, 7.676, 13.366], [-0.16, 5.807, 12.354], [4.322, 4.518, 20.1], [0.679, 10.073, 11.726], [4.315, 2.518, 17.077], [5.694, 9.95, 19.766], [2.8, 8.294, 15.977], [6.456, 5.028, 20.048], [2.29, 9.379, 13.452], [0.924, 2.152, 16.372], [8.81, -0.082, 14.745], [7.482, 0.815, 18.243], [7.94, 6.874, 16.715], [6.334, 0.419, 10.507], [1.493, 4.532, 13.117], [6.748, 8.313, 13.029], [2.3, 1.032, 12.987]]}, "run_times": ["melt and quench of 2 cells with the learned potential PET-MAD, 64 runs (168 atoms): 3,001 to 10,819 s each on 4 vCPUs (AMD EPYC, Intel Xeon).", "r²SCAN relaxation, 126 runs (168 atoms): 140 to 1,086 s each on 16 vCPUs (AMD EPYC, Intel Xeon).", "HSE06 single point, 4 runs (168 atoms): 629 to 934 s each on 16 vCPUs (AMD EPYC, Intel Xeon)."]}